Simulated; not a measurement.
{"formula": "Lu5Si3B", "space_group": "P6_3/mcm", "property": "orbital make-up of the electronic states", "method": {"name": "r²SCAN, with Löwdin's projections of the states", "program": "our DFT code", "known_error": "In our tests on 61 crystals, our DFT code and VASP agreed within 0.05 eV on a centre and 1 point on a share nine times in ten, but another choice of orbitals often changes a share by 10 to 60% of itself, and typically moves a centre by 0.1 eV, or by 0.3 for an early metal's d and 0.7 for a metal's p."}, "notes": ["Our DFT code projects the states on free atoms' orbitals, made orthogonal by Löwdin's method, and our own script averages over energy, so counts and shares are approximate.", "A shell's centre is the mean energy of the middle 80% of its filled states, over all its element's atoms, and its marks are the means around their 10% and 90% points. Its count includes its share of the bonds, so a formally empty shell has one too.", "Energies are from the Fermi level, and states are counted down to −12 eV, or −17 for Lu 5d, Si 3p and B 2p. A shell may have gaps between its marks, so its centre is a mean and needn't be a level. Weight in a distant band can pull a mark far out, and the centre too.", "Densities of states are of both spins, and are converged to about 5%, except beside narrow peaks and in dips. Those at the Fermi level are averaged over about 0.1 eV, so beside a steep edge they take in its tail.", "The rest of the states lies in shells that aren't named, such as most elements' outer s, or in no orbital, as between the atoms. Most metals' empty p shells aren't projected on, so their neighbours' counts and shares take in part of that weight.", "The d shell of Lu is wide enough to take in part of the neighbours' states, so its weight in the filled states and at the Fermi level can be too high.", "r²SCAN puts Lu's filled 4f levels too high, so their centre is too shallow.", "These states are calculated without spin–orbit coupling, which would split Lu 4f."], "structure": {"cell": {"a": 8.277, "c": 6.133}, "sites": [["Lu", "4d", "1/3", "2/3", 0], ["Lu", "6g", 0.2385, 0, 0.25], ["Si", "6g", 0.5999, 0, 0.25], ["B", "2b", 0, 0, 0]], "relaxed_in": "r²SCAN", "starting_structure": "a calculated one from the Materials Project"}, "values": {"filled_shells": {"Lu 5d": {"electrons_per_atom": 2.2, "centre_eV": -2.54, "lower_mark_eV": -7.1, "upper_mark_eV": -0.3}, "Lu 4f": {"electrons_per_atom": 14.0, "centre_eV": -4.55, "lower_mark_eV": -5.0, "upper_mark_eV": -4.3}, "Si 3p": {"electrons_per_atom": 3.1, "centre_eV": -2.24, "lower_mark_eV": -4.3, "upper_mark_eV": -0.8}, "B 2p": {"electrons_per_atom": 2.3, "centre_eV": -1.66, "lower_mark_eV": -4.2, "upper_mark_eV": -0.3}}, "states_at_the_fermi_level_per_eV_per_atom": 0.67, "mean_states_per_eV_per_atom_in_ranges_from_the_fermi_level": {"−1.5 to 0 eV": 0.6, "−0.3 to 0 eV": 0.64, "0 to 0.3 eV": 0.59, "0 to 1.5 eV": 0.53}, "shares_at_the_fermi_level_percent": {"Lu 5d": 62, "Si 3p": 17, "B 2p": 16, "Lu 4f": 1, "the rest": 5}, "states_at_the_fermi_level_per_eV_per_atom_of_its_element": {"Lu 5d": 0.75, "Lu 4f": 0.007, "Si 3p": 0.35, "B 2p": 0.94}}, "ground_state": {"method": "r²SCAN", "program": "our DFT code", "energy_above_hull_meV_per_atom": 157, "magnetic_order": "none"}, "notes_on_the_results": {"notes": ["Within 1.5 eV of the Fermi level the density of states, per eV and atom and averaged over about 0.1 eV, is highest (0.94) at −1.30 eV. It stays above half of that from −2.93 to −1.02 eV, which reaches beyond those 1.5 eV. Within 1.5 eV of the Fermi level it is lowest (0.28) at −0.90 eV."]}, "run_times": {"this_property": ["Our DFT code, r²SCAN single point with density of states (18 atoms, 150 k-points, 891-point k-mesh for the density of states): 33 s on 16 vCPUs (AMD EPYC)."]}}